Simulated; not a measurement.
{"formula": "Pd8As2S", "space_group": "C2/m", "property": "electric field gradients and quadrupole couplings", "method": {"name": "r²SCAN", "program": "dft", "known_error": "In our tests on 74 crystals, 83 quadrupole couplings of various elements lay typically 10% from the measured ones, and within 25% four times in five, though small ones can be far off."}, "notes": ["The gradients are for atoms at rest. Vzz is the tensor's principal value of largest size. A coupling is the size of eQVzz/h, for the isotope's tabulated quadrupole moment Q (Stone, IAEA, INDC(NDS)-0833, 2021). A site's number counts its element's sites in the structure's order."], "caution": "Some of these results are doubtful; see the notes after them.", "structure": {"cell": {"a": 14.743, "b": 4.08, "c": 5.968, "beta": 110.09}, "sites": [["Pd", "4i", 0.0888, 0, 0.4458], ["Pd", "4i", 0.1716, 0, 0.9673], ["Pd", "4i", 0.2978, 0, 0.688], ["Pd", "4i", 0.4677, 0, 0.2005], ["As", "4i", 0.3241, 0, 0.3127], ["S", "2a", 0, 0, 0]], "relaxed_in": "r²SCAN", "starting_structure": "a calculated one from the Alexandria database"}, "values": {"sites": {"Pd1": {"Vzz_1e21_V_per_m2": null}, "Pd2": {"Vzz_1e21_V_per_m2": null}, "Pd3": {"Vzz_1e21_V_per_m2": null}, "Pd4": {"Vzz_1e21_V_per_m2": null}, "As": {"Vzz_1e21_V_per_m2": -3.32, "asymmetry": 0.9, "Vzz_axis": "towards a neighbouring Pd", "isotope": "75As", "quadrupole_coupling_size_MHz": 24.9, "highest_NQR_line_MHz": 14.0}, "S": {"Vzz_1e21_V_per_m2": -2.6, "asymmetry": 0.51, "isotope": "33S", "quadrupole_coupling_size_MHz": 4.37, "highest_NQR_line_MHz": 2.28}}}, "ground_state": {"method": "r²SCAN", "program": "dft", "energy_above_hull_meV_per_atom": 72, "magnetic_order": "none"}, "notes_on_the_results": {"notes": ["In 10²¹ V/m², Vzz comes out as −4.17 (asymmetry 0.03) at Pd1, +1.8 (asymmetry 0.15) at Pd2, +3.27 (asymmetry 0.28) at Pd3 and +5.17 (asymmetry 0.14) at Pd4. That isn't given as a value, since it's what is left of large parts that cancel, on which our codes have disagreed.", "By Löwdin's projections, As's p orbital along the axis of Vzz holds 1.16 electrons, and the two across it 1.15 each on average. These counts move charge from anions to cations, so they compare only between sites with like neighbours, and to about 0.03 electron. In our tests an imbalance of under 0.2 electron followed the gradient poorly.", "At S, a coarser mesh of k-points may change the gradient by up to a quarter, or by 0.04 × 10²¹ V/m² where it is small.", "Where the asymmetry is near 1, Vzz's sign and axis say little."]}, "run_times": {"this_property": ["r²SCAN single point with electric field gradients, 2 runs (11 atoms): 13 s (560 k-points) and 25 s (1,296 k-points) on 16 vCPUs (AMD EPYC).", "r²SCAN single point (11 atoms, 560 k-points): 23 s on 16 vCPUs (AMD EPYC).", "Together these used 16 vCPU-minutes."]}}